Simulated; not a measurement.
{"fragment": "cyclo[CH2CH2CHCHCH]", "formula": "C5H7", "face": "Mo(111)", "about": "Part of a network of reactions for the thermal atomic layer deposition of Mo on itself. The slab was cut from the crystal at rev-vdW-DF2's lattice (a = 3.149 Å), and is 9.7 Å thick, with its lowest 50% of atoms held. In rev-vdW-DF2 its surface energy is 8% above that of the lowest face that was tried, (110). In rev-vdW-DF2's tests of this slab with Cl, CO and an adatom, a finer k-mesh than the energies' moved an energy of adsorption by up to 0.03 eV (1.5%), a wider cell (where the site was the same) by 0.010 eV (0.6%), and more held layers by 0.06 eV (3.7%), where the percentages are of those energies' mean size.", "method": "Plane-wave PAW DFT. rev-vdW-DF2 made the structures and vibrations, from starts that learned potentials proposed, and r²SCAN+rVV10, optB88-vdW and RPBE are single points on those structures. optB88-vdW is close kin to rev-vdW-DF2, so their agreement shows little, and RPBE has no dispersion, so it binds large fragments too weakly. A star marks what is adsorbed. Each fragment is alone in its cell on a clean face, where a film that grows is crowded and rough. Energies are electronic, with no zero-point energy unless they say so. The slab is Mo84, with its lowest 42 atoms held, in a cell of 1.20 nm² by 27.5 Å, with a dipole correction. Its k-mesh is 2×2 shifted for structures and 3×3 shifted for energies, which are extrapolated from a Gaussian smearing of 0.2 eV. Each energy had a search for lower electronic states. rev-vdW-DF2's also tested for a magnet, and the other methods have spin only where it found one. Free molecules and solids were relaxed in rev-vdW-DF2 too, in cells and meshes of their own, and each method has one cutoff for them and the slab. Atoms count as bonded within 1.22 times the sum of their covalent radii plus 0.1 Å, and hollows of different stacking aren't told apart. Wavenumbers are with the slab held still, so by the reduced mass the stretch of a bond to one of its atoms is too low, by up to about half where that atom is much the lighter.", "search": "The learned potential PET-MAD relaxed 112 starts, which were made by docking it at random sites. It then tried 96 changes to the lowest. Another learned potential relaxed 144 more starts. DFT relaxed 4 of the proposed structures.", "known_errors": ["Against 9 binding energies of H, O and small molecules on Ru, Rh and Ir, derived from measurements, the mean absolute error was 0.33 eV (29% of the mean size) in rev-vdW-DF2, 0.49 (43%) in r²SCAN+rVV10, 0.33 (29%) in optB88-vdW and 0.29 (25%) in RPBE. In rev-vdW-DF2, all of them were too strong. RPBE's error is mostly that of NH₃ and two alkanes, which it binds too weakly or not at all. In rev-vdW-DF2, 7 differences between them of over 0.2 eV (0.61 on average) were 25% off, and 100% had the right sign. So rev-vdW-DF2 missed our pass mark (0.2 eV and 25%, with differences under 50% off and 85% right in sign). Trends between faces are barely tested. No measured case had a halogen, a precursor or a large ligand, or was on Mo or a compound.", "A random 75 early fragments were searched again, about three times as hard and from another seed. In rev-vdW-DF2 that found a state over 0.1 eV lower (3% of a mean formation energy) in 6 of them, by at most 0.8 eV. The larger ones among them had had about 50 to 65 starts on PET-MAD, where later ones have 112."], "first_starts_that_became_something_else_on_PET-MAD": {"cyclo[CCH2CH2CHCH]* + H*": 1}, "formation_energy_eV": {"reaction": "5 CH4(g) → cyclo[CH2CH2CHCHCH]* + 6.5 H2(g)", "rev-vdW-DF2": 3.43, "r²SCAN+rVV10": 3.85, "optB88-vdW": 3.52, "RPBE": 5.31, "range": "1.88 eV, 47% of their mean size (0.42 eV without RPBE)", "signs": "agree"}, "in_rev-vdW-DF2": {"bonded": "C to 2 Mo (×2); H to 1 Mo (×2); C to 1 Mo (×2)", "bonds_to_the_slab_Å": {"C1–Mo(s)": [2.22, 2.44], "H2–Mo(s)": [2.16], "C3–Mo(s)": [2.3, 2.38], "C8–Mo(s)": [2.52], "H10–Mo(s)": [2.03], "C11–Mo(s)": [2.24]}, "own_bonds_Å": {"C1–C3": 1.49, "C3–C5": 1.54, "C5–C8": 1.54, "C8–H10": 1.18, "C1–C11": 1.48, "C8–C11": 1.51}, "bader_charge_e": -0.94, "bader_charges_e": {"C1": -0.3, "C3": -0.34, "C5": 0.04, "C8": -0.04, "C11": -0.23}, "work_function_eV": {"clean": 4.27, "with_it": 3.8}, "d_band_centre_of_the_bonded_atoms_when_clean_eV": -0.12, "largest_move_of_a_slab_atom_Å": 0.13, "wavenumbers_cm-1": "105 118 158 207 260 343 355 493 635 677 724 794 806 857 888 917 939 987 1003 1027 1135 1160 1162 1180 1236 1264 1284 1415 1514 2136 2580 2825 2888 2927 2975 3037", "poses_and_their_eV_above_it_on_the_structures_mesh": [["C to 2 Mo (×2); H to 1 Mo (×2); C to 1 Mo (×2)", 0.0], ["C to 2 Mo (×3); C to 1 Mo; H to 1 Mo", 0.0], ["C to 2 Mo (×2); C to 1 Mo (×2); H to 1 Mo", 0.06]], "structure_Å": "C1 0.00 0.00 1.51; H2 0.53 0.87 2.01; C3 -1.49 -0.04 1.61; H4 -1.93 0.94 1.91; C5 -1.86 -1.23 2.51; H6 -2.81 -1.72 2.24; H7 -1.95 -0.89 3.55; C8 -0.66 -2.19 2.39; H9 -0.42 -2.74 3.31; H10 -0.99 -3.07 1.68; C11 0.48 -1.36 1.84; H12 1.48 -1.47 2.27; Mo(s) -0.64 -0.32 -0.59; Mo(s) 1.13 1.62 0.08; Mo(s) -3.19 0.13 0.06; Mo(s) 0.27 -2.78 0.12"}, "run_times": ["a search for a fragment's poses with the learned potential PET-MAD (96 atoms): 909 s on 16 vCPUs (AMD EPYC).", "relaxations with a learned potential, and not DFT (96 atoms): 25 s on one shared H100.", "rev-vdW-DF2 relaxation of a slab, 5 runs (84 to 96 atoms): 71 to 790 s each on 16 vCPUs (AMD EPYC, Intel Xeon).", "rev-vdW-DF2 single point on a slab, with a search for lower electronic states, 4 runs (84 to 96 atoms): 73 to 1,182 s each on 16 vCPUs (AMD EPYC, Intel Xeon).", "r²SCAN+rVV10 single point on a slab, with a search for lower electronic states, 2 runs (84 to 96 atoms): 220 to 241 s each on 16 vCPUs (AMD EPYC).", "optB88-vdW single point on a slab, with a search for lower electronic states, 2 runs (84 to 96 atoms): 70 to 387 s each on 16 vCPUs (AMD EPYC, Intel Xeon).", "RPBE single point on a slab, with a search for lower electronic states, 2 runs (84 to 96 atoms): 77 to 80 s each on 16 vCPUs (AMD EPYC).", "rev-vdW-DF2 force constants of an adsorbate by finite differences in the DFT code, 2 runs (96 atoms): 959 to 1,160 s each on 16 vCPUs (AMD EPYC, Intel Xeon)."]}